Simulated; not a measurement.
{"formula": "K2B4O5(OH)4·H2O", "space_group": "P-1", "property": "orbital make-up of the electronic states", "method": {"name": "r²SCAN, with Löwdin's projections of the states", "program": "our DFT code", "known_error": "In our tests on 61 crystals, our DFT code and VASP agreed within 0.05 eV on a centre and 1 point on a share nine times in ten, but another choice of orbitals often changes a share by 10 to 60% of itself, and typically moves a centre by 0.1 eV, or by 0.3 for an early metal's d and 0.7 for a metal's p."}, "notes": ["Our DFT code projects the states on free atoms' orbitals, made orthogonal by Löwdin's method, and our own script averages over energy, so counts and shares are approximate.", "A shell's centre is the mean energy of the middle 80% of its filled states, over all its element's atoms, and its marks are the means around their 10% and 90% points. Its count includes its share of the bonds, so a formally empty shell has one too.", "What a shell has below the lowest energy that is counted, as in the 2s bands of N, O and F, is left out, so its count can be short.", "Energies are from the valence-band top, and states are counted down to −12 eV, or −17 for K 3p. A shell may have gaps between its marks, so its centre is a mean and needn't be a level. Weight in a distant band can pull a mark far out, and the centre too.", "The shares of the highest filled and the lowest empty state are means over any states that are degenerate with them. Those within 0.3 eV can differ, since a flatter band nearby can outweigh that state.", "The remaining notes are on the crystal's structure and ground state.", "The gap in r²SCAN is typically 20 to 30% too narrow, by our tests."], "caution": "Some of these results are doubtful; see the notes after them.", "values": {"filled_shells": {"K 3p": {"electrons_per_atom": 6.0, "centre_eV": -10.92, "lower_mark_eV": -11.0, "upper_mark_eV": -10.8}, "H 1s": {"electrons_per_atom": 0.4, "centre_eV": -6.11, "lower_mark_eV": -7.8, "upper_mark_eV": -3.4}, "B 2p": {"electrons_per_atom": 1.1, "centre_eV": -4.75, "lower_mark_eV": -7.2, "upper_mark_eV": -2.3}, "O 2p": {"electrons_per_atom": 5.0, "centre_eV": -2.87, "lower_mark_eV": -7.0, "upper_mark_eV": -0.4}}, "shares_within_0.3_eV_of_the_valence_band_top_percent": {"O 2p": 98, "B 2p": 1, "the rest": 1}, "shares_within_0.3_eV_of_the_conduction_band_bottom_percent": {"H 1s": 12, "O 2p": 3, "B 2p": 2, "the rest": 83}, "shares_of_the_highest_filled_state_percent": {"O 2p": 98, "B 2p": 1, "the rest": 1}, "shares_of_the_lowest_empty_state_percent": {"H 1s": 12, "O 2p": 2, "B 2p": 1, "the rest": 85}}, "structure": {"cell": {"a": 7.136, "b": 7.817, "c": 8.953, "alpha": 68.42, "beta": 87.21, "gamma": 74.49}, "sites": [["K", "2i", 0.0917, 0.121, 0.2008], ["K", "2i", 0.2057, 0.5947, 0.1981], ["H", "2i", 0.0989, 0.7661, 0.505], ["H", "2i", 0.3508, 0.6598, 0.834], ["H", "2i", 0.3675, 0.9197, 0.0624], ["H", "2i", 0.3663, 0.6428, 0.5208], ["H", "2i", 0.5071, 0.8918, 0.7605], ["H", "2i", 0.4412, 0.2218, 0.3579], ["B", "2i", 0.1529, 0.2332, 0.5693], ["B", "2i", 0.2617, 0.1153, 0.8528], ["B", "2i", 0.292, 0.4334, 0.8255], ["B", "2i", 0.4625, 0.2655, 0.6496], ["O", "2i", 0.0202, 0.2624, 0.4483], ["O", "2i", 0.1171, 0.1437, 0.7257], ["O", "2i", 0.2049, 0.2902, 0.8969], ["O", "2i", 0.256, 0.9469, 0.9896], ["O", "2i", 0.2591, 0.5818, 0.8807], ["O", "2i", 0.3137, 0.2974, 0.523], ["O", "2i", 0.3474, 0.7519, 0.4182], ["O", "2i", 0.4125, 0.4344, 0.7008], ["O", "2i", 0.4577, 0.0978, 0.7891], ["O", "2i", 0.4551, 0.2372, 0.2453]], "relaxed_in": "r²SCAN", "starting_structure": "a measured one from the Crystallography Open Database"}, "ground_state": {"method": "r²SCAN", "program": "our DFT code", "energy_above_hull_meV_per_atom": 0, "magnetic_order": "none"}, "notes_on_the_results": {"notes": ["The highest energy at which K 3p holds most of the states is −10.81 eV, and the next band begins 2.50 eV above that.", "The rest of the states lies in shells that aren't named, such as most elements' outer s, or in no orbital, as between the atoms. At the conduction-band bottom it is so large that the named shells are a poor description. Most metals' empty p shells aren't projected on, so their neighbours' counts and shares take in part of that weight."]}, "run_times": {"this_property": ["Our DFT code, r²SCAN single point with density of states (44 atoms, 48 k-points, 448-point k-mesh for the density of states): 1.8 min on 16 vCPUs (AMD EPYC)."]}}